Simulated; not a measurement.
{"material": "amorphous SiO₂/largely crystalline HfO₂ with an oxide layer of 75% Al and 25% V", "family": "dipole layers between amorphous silica and largely crystalline hafnia", "design": {"dopant": "V", "codopant": "Al", "share": 75}, "added_cations_1e14_per_cm2": {"Al": 5.44, "V": 1.81}, "method": "Learned potentials made this structure. NEP89 quenched the two films, and PET-MAD relaxed them, and then, with every mass set to 25 u, melted the middle of the stack at 5000 K, held it at 3200 K for 4.5 ps, cooled it to 1400 K in 9 ps and then to 100 K, and relaxed it. r²SCAN at 500 eV (PAW, Γ point, dipole correction) then relaxed it for up to 12 steps, towards 0.12 eV/Å. Atoms tagged 0 stayed where the potentials put them, and those tagged 2 moved as one body. The undoped stacks' and crystalline oxides' values were calculated beforehand in the DFT code, with the same PAW files. A threshold shift is the vacuum step of a blank, which is the same stack with a layer of HfO₂, less this stack's.", "check_against_measurements": "This method missed its check: for six elements, differences between mean shifts were 0.32 V off, where 0.25 was allowed and predicting no change gives 0.44. That supports a large change's direction, and not its size. The other quantities are unchecked. Measured with Al alone, in other stacks: +40 mV for each 10¹⁴/cm² (Suarez-Segovia et al., IEEE Electron Device Letters), and +0.12 V for 0.56 nm of its oxide (Zheng et al., IEEE Transactions on Electron Devices, 2022). No measured shift was compared for V.", "limits": "There is no silicon channel, gate metal or fixed charge, and the layer was put at the interface by hand. The potentials have no explicit long-range electrostatics. PET-MAD's energies favour large dipoles more than r²SCAN's do, so it probably exaggerates differences between layers. The slab's free faces can set its gap. The melt's height is fixed by an assumed volume for each oxide, which the added thickness mostly repeats.", "note": "This is one small glass. Its step scatters from glass to glass by 0.6 to 1.2 V, depending on the layer, so only the mean of many is a prediction. A state's shares are as the DFT code divides it among the atoms, and another division would give other shares.", "zero_of_the_shifts": "The blank only adds HfO₂ to HfO₂, which should shift nothing, yet its vacuum step lies 0.26 ± 0.05 V from that of the stack with no layer, for an unknown cause. So the zero of these shifts is unsure by about that much, and those from the blank were mostly more negative than the measured ones.", "threshold_shift_of_all_cells_V": {"mean": 0.284, "standard_error": 0.077, "cells": 127, "mean_from_the_stack_with_no_layer": 0.555}, "r2SCAN": {"vacuum_step_hafnia_less_silica_eV": -2.016, "slab_gap_eV": 0.821, "highest_filled_state_shares": {"O": 0.94, "Si": 0.01, "Hf": 0.0, "Al": 0.04, "V": 0.0}, "lowest_empty_state_shares": {"O": 0.23, "Si": 0.0, "Hf": 0.03, "Al": 0.0, "V": 0.74}, "threshold_shift_V": 0.39, "largest_force_left_eV_per_angstrom": 0.081, "dopants": {"Al": {"effective_coordination_number": 4.28, "oxygen_bond_angstrom": 1.782, "share_of_its_oxygens_on_Si": 0.29, "share_of_its_oxygens_on_Hf": 0.62}, "V": {"effective_coordination_number": 4.74, "oxygen_bond_angstrom": 1.788, "share_of_its_oxygens_on_Si": 0.1, "share_of_its_oxygens_on_Hf": 0.7}}, "Si_O_Si_bridges": 43, "oxygens_on_one_Si": 10, "O_O_bonds": 0}, "structure_from_the_learned_potentials": {"cell_angstrom": [10.5, 10.5, 29.0], "elements": "O Si O O O O O O O O O O O Si Si Si O O Si Si O O O O Si Si O Si Si O Si O Si O O O O Si O Si Si O O O Si O O O O O Si O O O O O O O Si O Si O Si O O Si Si Si Si O O O O Hf O O O Hf O O O Hf O O Hf O O Hf Hf O O Hf O O O O Hf O O O O Hf Hf O Hf O Hf Hf O Hf O O O Hf O O Hf O O Hf O O O Hf Hf O Hf O O O O Hf Hf O O Hf O O O O O Hf O O Al O O Al O O O Al Al O O O O V O O O Al O Al V O", "tags": "1001100011101111001100100000111001101100011111010110100111100001110011001211212221112211222111111221212222212112122211212211211122122112211122211111111111111111111111", "positions_angstrom": [[7.967, 10.316, 10.647], [8.002, 7.991, 6.136], [7.133, 3.147, 7.507], [8.013, 6.531, 9.598], [1.172, 6.842, 10.74], [8.863, 3.274, 5.6], [6.727, 7.056, 5.75], [1.797, 2.548, 8.586], [10.303, 7.665, 13.241], [6.629, 5.433, 12.939], [3.414, 5.754, 11.252], [3.029, 1.208, 6.672], [10.081, 10.212, 12.058], [6.563, 0.512, 10.892], [9.568, 3.851, 11.67], [3.26, 5.77, 12.912], [7.755, 9.486, 5.475], [6.931, 1.698, 5.251], [5.336, 2.055, 12.974], [4.717, 8.071, 14.594], [6.109, 5.636, 7.883], [7.339, 0.576, 7.611], [10.475, 3.271, 10.44], [2.779, 5.827, 8.488], [5.842, 5.8, 6.296], [6.678, 1.872, 8.378], [9.803, 2.257, 8.055], [6.895, 0.259, 6.052], [4.628, 8.901, 9.53], [1.648, 5.92, 13.169], [0.509, 6.496, 12.2], [10.271, 7.116, 8.268], [10.006, 3.238, 6.737], [3.83, 8.233, 16.024], [5.434, 3.259, 11.91], [5.298, 10.439, 6.054], [6.004, 5.19, 10.39], [6.53, 4.431, 11.719], [10.113, 4.796, 7.183], [2.876, 5.554, 6.888], [8.895, 7.682, 8.926], [6.799, 1.843, 9.957], [7.995, 3.731, 11.436], [5.324, 10.025, 10.492], [9.556, 10.153, 10.563], [10.051, 2.99, 12.976], [8.03, 8.326, 7.721], [5.58, 2.471, 14.476], [1.516, 6.285, 6.303], [6.206, 7.602, 14.808], [3.458, 0.076, 13.751], [4.183, 9.732, 8.22], [10.134, 0.68, 14.644], [0.881, 2.665, 6.088], [4.234, 6.1, 6.165], [9.606, 8.679, 9.956], [3.912, 7.134, 13.541], [3.295, 8.089, 9.977], [2.667, 6.58, 10.042], [3.01, 3.944, 6.695], [10.464, 6.344, 6.844], [6.355, 4.455, 5.48], [4.367, 0.51, 7.258], [9.852, 5.416, 11.95], [0.057, 0.68, 9.795], [6.43, 6.278, 9.319], [2.219, 2.569, 7.007], [7.271, 3.165, 5.895], [0.338, 2.19, 9.287], [5.723, 7.729, 9.351], [9.401, 7.14, 5.838], [5.075, 1.674, 8.161], [7.518, 7.081, 20.018], [9.335, 9.94, 23.321], [5.753, 9.559, 18.008], [9.218, 2.415, 18.484], [5.835, 8.477, 21.928], [9.222, 5.813, 19.617], [2.335, 0.7, 21.741], [2.336, 3.225, 21.93], [7.586, 0.734, 23.697], [0.439, 9.647, 13.633], [2.271, 3.664, 18.564], [8.344, 5.826, 15.109], [7.584, 7.358, 22.218], [4.084, 5.984, 23.689], [7.598, 4.387, 20.144], [4.309, 3.114, 18.314], [2.336, 9.942, 23.323], [4.086, 8.792, 23.749], [9.333, 0.694, 21.738], [7.45, 8.34, 18.001], [2.763, 0.353, 15.29], [7.885, 9.917, 19.237], [1.417, 2.63, 15.068], [7.543, 1.813, 20.163], [9.347, 0.716, 19.668], [4.085, 0.734, 23.693], [2.336, 8.475, 21.931], [5.826, 7.048, 18.016], [5.836, 5.951, 21.736], [9.682, 7.339, 15.34], [4.085, 2.109, 22.222], [9.335, 3.22, 21.933], [5.835, 4.693, 23.318], [7.582, 3.544, 23.748], [4.084, 7.36, 22.22], [0.722, 8.111, 18.475], [7.584, 8.792, 23.745], [4.153, 8.276, 18.366], [3.664, 3.219, 16.36], [0.586, 3.541, 23.748], [4.136, 4.647, 19.763], [5.836, 9.943, 23.321], [9.337, 8.471, 21.93], [0.582, 5.982, 23.698], [2.374, 0.583, 19.309], [6.083, 4.272, 18.242], [9.339, 5.944, 21.737], [5.773, 0.472, 19.523], [2.33, 5.948, 21.739], [4.086, 3.543, 23.748], [0.589, 7.0, 20.126], [2.241, 5.411, 19.647], [0.585, 7.355, 22.223], [4.25, 7.165, 20.079], [5.83, 5.797, 19.636], [2.263, 9.749, 13.052], [0.586, 8.791, 23.749], [7.585, 5.985, 23.689], [9.366, 7.405, 18.311], [2.335, 4.692, 23.321], [7.584, 2.107, 22.223], [3.968, 9.808, 19.746], [4.137, 1.863, 20.068], [0.586, 2.106, 22.222], [5.835, 3.226, 21.927], [6.384, 0.933, 12.423], [8.518, 4.736, 17.928], [0.688, 1.839, 20.107], [5.838, 0.7, 21.741], [9.335, 4.692, 23.322], [0.583, 0.732, 23.693], [1.142, 1.562, 17.613], [9.159, 4.796, 16.298], [0.283, 4.543, 19.505], [9.337, 3.178, 15.695], [6.64, 5.92, 14.599], [6.192, 1.972, 18.227], [4.699, 9.599, 14.01], [3.827, 1.375, 12.915], [4.653, 3.855, 15.041], [0.588, 2.945, 18.663], [8.437, 8.536, 16.28], [2.322, 9.397, 17.832], [5.707, 5.015, 15.685], [0.413, 9.844, 19.423], [10.352, 2.378, 14.584], [0.828, 8.69, 15.606], [2.375, 6.88, 18.267], [3.567, 1.216, 17.788], [2.474, 1.864, 16.406], [0.02, 5.934, 16.377], [2.419, 9.281, 16.088], [7.505, 3.268, 18.8], [3.727, 4.484, 13.695]]}, "structure_after_r2SCAN": {"cell_angstrom": [10.5, 10.5, 29.0], "elements": "O Si O O O O O O O O O O O Si Si Si O O Si Si O O O O Si Si O Si Si O Si O Si O O O O Si O Si Si O O O Si O O O O O Si O O O O O O O Si O Si O Si O O Si Si Si Si O O O O Hf O O O Hf O O O Hf O O Hf O O Hf Hf O O Hf O O O O Hf O O O O Hf Hf O Hf O Hf Hf O Hf O O O Hf O O Hf O O Hf O O O Hf Hf O Hf O O O O Hf Hf O O Hf O O O O O Hf O O Al O O Al O O O Al Al O O O O V O O O Al O Al V O", "tags": "1001100011101111001100100000111001101100011111010110100111100001110011001211212221112211222111111221212222212112122211212211211122122112211122211111111111111111111111", "positions_angstrom": [[7.988, 10.266, 10.535], [8.002, 7.991, 6.136], [7.133, 3.147, 7.507], [8.025, 6.53, 9.601], [1.219, 6.759, 10.705], [8.863, 3.274, 5.6], [6.727, 7.056, 5.75], [1.797, 2.548, 8.586], [10.407, 7.605, 13.148], [6.802, 5.335, 12.937], [3.48, 5.692, 11.201], [3.029, 1.208, 6.672], [10.057, 10.193, 12.073], [6.605, 0.472, 10.855], [9.68, 3.75, 11.697], [3.375, 5.676, 12.86], [7.755, 9.486, 5.475], [6.931, 1.698, 5.251], [5.524, 2.022, 12.971], [4.938, 7.95, 14.471], [6.109, 5.636, 7.883], [7.339, 0.576, 7.611], [10.557, 3.216, 10.448], [2.779, 5.827, 8.488], [5.842, 5.8, 6.296], [6.678, 1.872, 8.378], [9.803, 2.257, 8.055], [6.895, 0.259, 6.052], [4.636, 8.892, 9.526], [1.772, 5.896, 13.149], [0.609, 6.414, 12.168], [10.271, 7.116, 8.268], [10.006, 3.238, 6.737], [4.094, 8.069, 15.922], [5.554, 3.206, 11.887], [5.298, 10.439, 6.054], [6.091, 5.151, 10.398], [6.66, 4.367, 11.694], [10.113, 4.796, 7.183], [2.876, 5.554, 6.888], [8.895, 7.682, 8.926], [6.809, 1.828, 9.954], [8.112, 3.637, 11.429], [5.334, 10.009, 10.501], [9.578, 10.112, 10.554], [10.198, 2.868, 12.986], [8.03, 8.326, 7.721], [5.852, 2.518, 14.431], [1.516, 6.285, 6.303], [6.454, 7.553, 14.662], [3.606, -0.023, 13.656], [4.183, 9.732, 8.22], [10.359, 0.558, 14.654], [0.881, 2.665, 6.088], [4.234, 6.1, 6.165], [9.647, 8.624, 9.989], [4.105, 7.01, 13.45], [3.31, 8.071, 9.988], [2.716, 6.545, 10.02], [3.01, 3.944, 6.695], [10.464, 6.344, 6.844], [6.355, 4.455, 5.48], [4.367, 0.51, 7.258], [9.971, 5.303, 12.015], [0.077, 0.64, 9.785], [6.448, 6.261, 9.321], [2.219, 2.569, 7.007], [7.271, 3.165, 5.895], [0.354, 2.151, 9.269], [5.722, 7.705, 9.366], [9.401, 7.14, 5.838], [5.075, 1.674, 8.161], [7.832, 6.734, 19.992], [9.671, 9.565, 23.27], [6.067, 9.254, 17.962], [9.535, 2.112, 18.444], [6.171, 8.101, 21.877], [9.559, 5.504, 19.58], [2.671, 0.324, 21.69], [2.672, 2.85, 21.878], [7.922, 0.358, 23.646], [0.583, 9.571, 13.529], [2.599, 3.332, 18.54], [8.526, 5.681, 15.141], [7.92, 6.983, 22.166], [4.419, 5.609, 23.638], [7.917, 4.042, 20.116], [4.65, 2.798, 18.235], [2.672, 9.566, 23.271], [4.422, 8.417, 23.698], [9.669, 0.319, 21.687], [7.764, 8.05, 17.997], [2.966, 0.159, 15.222], [8.176, 9.606, 19.249], [1.67, 2.479, 15.03], [7.871, 1.498, 20.111], [9.68, 0.384, 19.611], [4.421, 0.359, 23.641], [2.671, 8.099, 21.879], [6.155, 6.752, 17.974], [6.172, 5.575, 21.685], [9.912, 7.197, 15.24], [4.421, 1.734, 22.171], [9.671, 2.844, 21.882], [6.171, 4.318, 23.267], [7.918, 3.169, 23.696], [4.42, 6.985, 22.168], [1.036, 7.768, 18.401], [7.92, 8.417, 23.693], [4.458, 7.956, 18.268], [3.942, 2.996, 16.313], [0.922, 3.166, 23.696], [4.479, 4.306, 19.693], [6.172, 9.568, 23.27], [9.673, 8.096, 21.878], [0.918, 5.607, 23.646], [2.693, 0.271, 19.21], [6.432, 3.965, 18.159], [9.674, 5.568, 21.686], [6.091, 0.137, 19.473], [2.665, 5.573, 21.688], [4.422, 3.168, 23.696], [0.944, 6.669, 20.064], [2.59, 5.095, 19.586], [0.921, 6.979, 22.172], [4.55, 6.816, 20.007], [6.147, 5.476, 19.569], [2.371, 9.791, 12.873], [0.922, 8.416, 23.698], [7.92, 5.61, 23.638], [9.66, 7.128, 18.33], [2.671, 4.317, 23.27], [7.92, 1.731, 22.172], [4.26, 9.472, 19.649], [4.467, 1.514, 19.994], [0.922, 1.731, 22.17], [6.171, 2.851, 21.876], [6.525, 0.871, 12.406], [8.845, 4.479, 17.921], [1.011, 1.503, 20.055], [6.174, 0.325, 21.689], [9.671, 4.316, 23.27], [0.919, 0.356, 23.642], [1.435, 1.279, 17.553], [9.418, 4.673, 16.284], [0.62, 4.23, 19.467], [9.608, 3.05, 15.705], [6.831, 5.841, 14.583], [6.533, 1.651, 18.187], [4.821, 9.457, 13.848], [4.015, 1.35, 12.984], [4.801, 3.82, 14.994], [0.906, 2.637, 18.632], [8.735, 8.342, 16.292], [2.595, 9.09, 17.752], [5.748, 5.067, 15.638], [0.701, 9.513, 19.336], [10.588, 2.25, 14.575], [1.074, 8.522, 15.45], [2.704, 6.552, 18.181], [3.862, 0.932, 17.685], [2.736, 1.651, 16.341], [0.269, 5.832, 16.314], [2.652, 9.078, 16.003], [7.841, 2.939, 18.774], [3.81, 4.384, 13.66]]}, "run_times": ["melt and quench of 2 cells with the learned potential PET-MAD, 64 runs (166 atoms): 2,394 to 5,449 s each on 4 vCPUs (AMD EPYC, Intel Xeon).", "r²SCAN relaxation, 128 runs (166 atoms): 111 to 646 s each on 16 vCPUs (AMD EPYC, Intel Xeon).", "HSE06 single point, 4 runs (166 atoms): 408 to 1,117 s each on 16 vCPUs (AMD EPYC, Intel Xeon)."]}